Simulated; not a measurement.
{"formula": "FeNb2O6", "space_group": "P4_2/mnm", "property": "lattice thermal conductivity", "of": {"temperature_K": 300}, "method": {"name": "harmonic phonons by finite displacements in r²SCAN+U", "program": "Our DFT code for the forces and phonopy 4.13 for the interpolation, with our own scripts for the force constants and sums", "known_error": "In our tests of r²SCAN, 11 of 136 crystals with a measured structure had an imaginary mode, and in 7 crystals whose lowest mode was at 20i to 73i cm⁻¹, VASP's lay within 9 cm⁻¹ of it."}, "notes": ["Its magnetic state has less symmetry than its space group, as has any distortion that comes with it, which can split modes, and where it makes two kinds of one named point, the softer is listed.", "The remaining notes are on the crystal's structure and ground state.", "In our tests on oxides, the gap in r²SCAN with a U missed measured ones by 0.5 eV on average, and was about as often too wide as too narrow.", "r²SCAN+U can choose the wrong magnetic order, or give one to a crystal that really has none."], "caution": "Some of these results are doubtful; see the notes after them.", "structure": {"cell": {"a": 4.776, "c": 9.175}, "sites": [["Fe", "2a", 0, 0, 0], ["Nb", "4e", 0, 0, 0.3305], ["O", "4f", 0.311, 0.311, 0], ["O", "8j", 0.2934, 0.2934, 0.3209]], "relaxed_in": "r²SCAN+U (U = 2.5 eV on Fe)", "starting_structure": "a guess, made by putting other elements into another crystal's structure, and relaxing or resizing it with learned potentials"}, "values": {"conductivity_W_per_m_K": null}, "ground_state": {"method": "r²SCAN+U", "program": "our DFT code", "energy_above_hull_meV_per_atom": 24, "magnetic_order": "antiferromagnetic"}, "notes_on_the_results": {"notes": ["No conductivity was calculated, since the Boltzmann equation needs every phonon to be real.", "There are imaginary modes at 8 of the 8 wavevectors that were calculated. The lowest calculated mode is 102i cm⁻¹ at Z. It has 76% of its kinetic energy on Nb and 21% on O, and moves the atoms mostly perpendicular to c. Nb moves furthest. So the crystal would distort at 0 K, unless zero-point motion prevents it. Heat can make such a structure stable, which harmonic phonons can't show.", "The remaining notes are on the crystal's structure and ground state.", "The crystal lies 24 meV per atom above another structure of this formula, a measured one (COD 1008356) in space group Pbcn."]}, "run_times": {"this_property": ["Our DFT code, r²SCAN+U single point, 132 runs (spin-polarised): from 38 s (36 atoms, 64 k-points) to 4.5 min (72 atoms, 32 k-points) on 16 vCPUs (AMD EPYC), summing to 6.2 h.", "Our DFT code, PBEsol+U single point, 2 runs (36 atoms, 24 k-points, spin-polarised): 21 to 25 s each on 4 vCPUs (AMD EPYC).", "Our DFT code, PBEsol+U single point (36 atoms, 90 k-points, spin-polarised): 25 s on 16 vCPUs (AMD EPYC).", "Our DFT code, PBEsol+U search for the lowest filling of the orbitals (36 atoms, 12 k-points, spin-polarised, light settings): 2.1 min on 4 vCPUs (AMD EPYC).", "Our DFT code, PBEsol+U relaxation (36 atoms, 24 k-points, spin-polarised, 5 steps): 17 s on 16 vCPUs (AMD EPYC).", "Our DFT code, PBEsol+U single point with band energies, 2 runs (36 atoms, 90 k-points, spin-polarised): 32 s (bands at 18 k-points) and 68 s (bands at 56 k-points) on 16 vCPUs (AMD EPYC).", "Our DFT code, PBEsol+U DFPT permittivity and Born charges with their ground state (36 atoms, 60 k-points, further k-points of its own for the field's response, spin-polarised): 3.3 min on 16 vCPUs (AMD EPYC).", "phonopy, phonon spectrum and thermal properties from given force constants (18 atoms): 4 s on 4 vCPUs (AMD EPYC).", "phonopy, phonon density of states from given force constants (18 atoms): 2 s on 4 vCPUs (AMD EPYC).", "Together these used 101 vCPU-hours."]}}